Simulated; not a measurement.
{"formula": "Na3HBrCl", "space_group": "P2_1/m", "property": "effective masses", "method": {"name": "r²SCAN+rVV10 without spin–orbit coupling or phonons, as the bare bands' conductivity masses, averaged over each edge's carriers at 300 K", "program": "The DFT code and BoltzTraP2 26.3.1", "known_error": "We have no test on bands as narrow as its holes', whose masses depend strongly on the functional, and whose real carriers often hop as small polarons, while in our tests the electrons' masses of 12 semiconductors were 8% off HSE06's."}, "notes": ["A carrier's mass is the harmonic mean over directions.", "The distance to the next band is the least at one k-point, among the states within 0.1 eV of the edge.", "Values are capped at 50 mₑ. A heavier mass is only rough, and the interpolation's noise can make it far too light.", "Coordinates of k are in the reciprocal axes of the conventional cell.", "The remaining notes are on the crystal's structure and ground state.", "The gap in r²SCAN+rVV10 is typically 20 to 30% too narrow, by our tests."], "structure": {"cell": {"a": 8.096, "b": 4.062, "c": 8.862, "beta": 97.19}, "sites": [["Na", "2e", 0.0929, 0.25, 0.3555], ["Na", "2e", 0.3504, 0.25, 0.9735], ["Na", "2e", 0.6176, 0.25, 0.3403], ["H", "2e", 0.6141, 0.25, 0.0951], ["Br", "2e", 0.6579, 0.25, 0.6811], ["Cl", "2e", 0.1377, 0.25, 0.6639]], "relaxed_in": "r²SCAN+rVV10", "starting_structure": "a calculated one from the Alexandria database"}, "values": {"electron_mass_mₑ": 0.93, "electron_masses_by_direction_mₑ": {"along b": 0.72, "at 12° from [101]": 0.8, "at 17° from [10−1]": 1.7}, "electron_density_of_states_mass_mₑ": 1.4, "effective_density_of_conduction_states_at_300_K_per_cm3": 4.3e+19, "conduction_bottom_at": "near k = (0.24, 0, −0.18)", "distance_to_the_next_conduction_band_eV": 1.22, "hole_mass_mₑ": 10, "hole_masses_by_direction_mₑ": {"along [101]": 7.1, "along b": 7.1, "at 4° from [10−1]": "over 50"}, "hole_density_of_states_mass_mₑ": 14, "effective_density_of_valence_states_at_300_K_per_cm3": 1.3e+21, "valence_top_at": "zone-boundary point k = (0.5, 0, −0.5)", "distance_to_the_next_valence_band_eV": 0.64}, "ground_state": {"method": "r²SCAN+rVV10", "program": "dft", "energy_above_hull_meV_per_atom": 95, "magnetic_order": "none"}, "notes_on_the_results": {"notes": ["The valence band comes within 0.02 eV of its top at a point near k = (0.24, 0, −0.18) too.", "Holes, whose edge lies at the zone-boundary point k = (0.5, 0, −0.5): 7.10 mₑ along [101], 7.12 along b and 110 at 4° from [10−1], with a harmonic mean of 10.3. Their band comes within 0.02 eV of that edge at a point near k = (0.24, 0, −0.18), where the gap counts as direct. Their density-of-states mass, with all bands and valleys, is 14.2 mₑ. At the edge's own wavevector, the next band lies 1.00 eV lower. Among the states within 0.1 eV of the edge, that vertical distance falls to about 0.64 eV."]}, "run_times": {"this_property": ["r²SCAN+rVV10 single point with band energies, 5 runs (12 atoms, 36 k-points): from 5 s (bands at 56 k-points) to 20 s (bands at 320 k-points) on 16 vCPUs, summing to 52 s.", "r²SCAN+rVV10 single point with band energies (12 atoms, 36 k-points, bands at 2 k-points): 7 s on 4 vCPUs (Intel Xeon).", "BoltzTraP2, band interpolation and Boltzmann transport (12 atoms, 3 bands, 572 irreducible k-points): 4 s on 4 vCPUs (AMD EPYC).", "Together these used 15 vCPU-minutes."]}}